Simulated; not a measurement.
{"formula": "HfNiSn", "space_group": "F-43m", "property": "cell", "units": {"volume": "Å³ per atom", "a": "Å"}, "notes": ["A calculated cell leaves out zero-point and thermal expansion, unless its method names them.", "The starting structure is a calculated one from the Materials Project, with 3 atoms in the primitive cell.", "A method without structure_from relaxed the crystal itself. Its time sums all of its runs on this crystal, with any search of magnetic orders. A method with structure_from starts from that ground state, whose runs its time leaves out, and so does one with relaxed_again_from, which then relaxes the crystal by its own method. Runs on elements and free atoms, which many crystals share, are mostly left out too. Machines differ, so like runs' times can differ severalfold. K-points are counted before symmetry."], "calculated": {"learned potentials": [{"method": "MACE-MPA-0 (a learned potential that was trained on PBE), at its own relaxed structure and not DFT's", "program": "UPET 0.3.1; MACE 0.3.16; ASE 3.30", "calculation": "a look by learned potentials", "values": {"volume": 18.98}, "vCPU_hours": 0.36, "longest_run": "The learned potentials MACE-MPA-0, PET-MAD, PET-OMat and PET-OMATPES, relaxation in each (20 atoms): 32 s on 4 vCPUs (AMD EPYC)", "time_is_shared_with": ["PET-OMATPES", "PET-OMat"]}, {"method": "PET-OMat (a learned potential that was trained on PBE), at its own relaxed structure and not DFT's", "program": "UPET 0.3.1; MACE 0.3.16; ASE 3.30", "calculation": "a look by learned potentials", "values": {"volume": 18.94}, "vCPU_hours": 0.36, "longest_run": "The learned potentials MACE-MPA-0, PET-MAD, PET-OMat and PET-OMATPES, relaxation in each (20 atoms): 32 s on 4 vCPUs (AMD EPYC)", "time_is_shared_with": ["PET-OMATPES", "MACE-MPA-0"]}, {"method": "PET-OMATPES (a learned potential that was trained on r²SCAN), at its own relaxed structure and not DFT's", "program": "UPET 0.3.1; MACE 0.3.16; ASE 3.30", "calculation": "a look by learned potentials", "values": {"volume": 18.65}, "vCPU_hours": 0.36, "longest_run": "The learned potentials MACE-MPA-0, PET-MAD, PET-OMat and PET-OMATPES, relaxation in each (20 atoms): 32 s on 4 vCPUs (AMD EPYC)", "time_is_shared_with": ["PET-OMat", "MACE-MPA-0"]}], "the local density approximation": [{"method": "LDA", "program": "our DFT code", "values": {"volume": 17.85, "a": 5.983}, "vCPU_hours": 0.021, "longest_run": "Our DFT code, LDA single point (3 atoms, 6×6×6 k-mesh, spin-polarised): 4 s on 4 vCPUs (AMD EPYC)"}], "GGAs": [{"method": "AM05", "program": "VASP 6.6.1", "values": {"volume": 18.3, "a": 6.033}}, {"method": "BLYP", "program": "our DFT code", "values": {"volume": 19.93, "a": 6.208}, "vCPU_hours": 0.024, "longest_run": "Our DFT code, BLYP relaxation (3 atoms, 7×7×7 k-mesh, 6 steps): 9 s on 4 vCPUs (AMD EPYC)"}, {"method": "PBE", "program": "VASP 6.6.1", "values": {"volume": 19.07, "a": 6.117}}, {"method": "PBE", "program": "our DFT code", "values": {"volume": 19.13, "a": 6.123}, "vCPU_hours": 0.02, "longest_run": "Our DFT code, PBE relaxation (3 atoms, 7×7×7 k-mesh, 5 steps): 8 s on 4 vCPUs (Intel Xeon)"}, {"method": "PBEsol", "program": "our DFT code", "values": {"volume": 18.37, "a": 6.041}, "vCPU_hours": 0.023, "longest_run": "Our DFT code, PBEsol relaxation (3 atoms, 7×7×7 k-mesh, 5 steps): 9 s on 4 vCPUs (AMD EPYC)"}, {"method": "PBEsol", "program": "VASP 6.6.1", "values": {"volume": 18.34, "a": 6.038}}, {"method": "revPBE", "program": "our DFT code", "values": {"volume": 19.46, "a": 6.158}, "vCPU_hours": 0.019, "longest_run": "Our DFT code, revPBE single point (3 atoms, 6×6×6 k-mesh, spin-polarised): 6 s on 4 vCPUs (Intel Xeon)"}, {"method": "RPBE", "program": "our DFT code", "values": {"volume": 19.58, "a": 6.171}, "vCPU_hours": 0.019, "longest_run": "Our DFT code, RPBE single point (3 atoms, 6×6×6 k-mesh, spin-polarised): 5 s on 4 vCPUs (AMD EPYC)"}], "GGAs with dispersion forces": [{"method": "BEEF-vdW", "program": "VASP 6.6.1", "values": {"volume": 19.29, "a": 6.14}}, {"method": "optB86b-vdW", "program": "VASP 6.6.1", "values": {"volume": 18.63, "a": 6.069}}, {"method": "optB88-vdW", "program": "VASP 6.6.1", "values": {"volume": 18.94, "a": 6.102}}, {"method": "PBE+D3", "program": "our DFT code", "values": {"volume": 18.57, "a": 6.062}, "vCPU_hours": 0.022, "longest_run": "Our DFT code, PBE+D3 relaxation (3 atoms, 7×7×7 k-mesh, 4 steps): 8 s on 4 vCPUs (AMD EPYC)"}, {"method": "rev-vdW-DF2", "program": "VASP 6.6.1", "values": {"volume": 18.71, "a": 6.078}}, {"method": "revPBE+D3", "program": "our DFT code", "values": {"volume": 18.4, "a": 6.044}, "vCPU_hours": 0.026, "longest_run": "Our DFT code, revPBE+D3 relaxation (3 atoms, 7×7×7 k-mesh, 5 steps): 8 s on 4 vCPUs (AMD EPYC)"}, {"method": "rVV10", "program": "VASP 6.6.1", "values": {"volume": 19.44, "a": 6.156}}, {"method": "vdW-DF-cx", "program": "VASP 6.6.1", "values": {"volume": 18.4, "a": 6.044}}, {"method": "vdW-DF2", "program": "VASP 6.6.1", "values": {"volume": 20.46, "a": 6.262}}, {"method": "vdW-DF3-opt2", "program": "VASP 6.6.1", "values": {"volume": 18.64, "a": 6.07}}], "meta-GGAs": [{"method": "LAK", "program": "VASP 6.6.1", "values": {"volume": 19.56, "a": 6.169}}, {"method": "MS2", "program": "VASP 6.6.1", "values": {"volume": 18.33, "a": 6.037}}, {"method": "OFR2", "program": "VASP 6.6.1", "values": {"volume": 18.41, "a": 6.045}}, {"method": "r²SCAN", "program": "our DFT code", "values": {"volume": 18.7, "a": 6.077}, "vCPU_hours": 0.032, "longest_run": "Our DFT code, r²SCAN relaxation (3 atoms, 7×7×7 k-mesh, 4 steps): 10 s on 4 vCPUs (Intel Xeon)"}, {"method": "r²SCAN", "program": "VASP 6.6.1", "values": {"volume": 18.64, "a": 6.07}}, {"method": "r²SCAN", "program": "ABINIT 10.8.3", "values": {"volume": 18.69, "a": 6.076}}, {"method": "r²SCAN+D3", "program": "our DFT code", "values": {"volume": 18.46, "a": 6.05}, "vCPU_hours": 0.033, "longest_run": "Our DFT code, r²SCAN+D3 relaxation (3 atoms, 7×7×7 k-mesh, 6 steps): 8 s on 4 vCPUs (AMD EPYC)"}, {"method": "r²SCAN+D4", "program": "our DFT code", "values": {"volume": 18.58, "a": 6.064}, "vCPU_hours": 0.036, "longest_run": "Our DFT code, r²SCAN+D4 single point (3 atoms, 6×6×6 k-mesh, spin-polarised): 10 s on 4 vCPUs (AMD EPYC)"}, {"method": "r²SCAN+rVV10", "program": "our DFT code", "values": {"volume": 18.51, "a": 6.056}, "vCPU_hours": 0.047, "longest_run": "Our DFT code, r²SCAN+rVV10 single point (3 atoms, 6×6×6 k-mesh, spin-polarised): 15 s on 4 vCPUs (AMD EPYC)"}], "hybrid functionals": [{"method": "B3LYP", "program": "our DFT code", "values": {"volume": 19.31, "a": 6.142}, "vCPU_hours": 0.57, "longest_run": "Our DFT code, B3LYP single point (3 atoms, 5×5×5 k-mesh, spin-polarised): 55 s on 16 vCPUs (Intel Xeon)"}, {"method": "HSE06", "program": "our DFT code", "values": {"volume": 18.67, "a": 6.074}, "vCPU_hours": 0.63, "longest_run": "Our DFT code, HSE06 relaxation (3 atoms, 5×5×5 k-mesh, 4 steps): 45 s on 16 vCPUs (Intel Xeon)"}, {"method": "HSE06+D3", "program": "our DFT code", "values": {"volume": 17.94, "a": 5.993}, "vCPU_hours": 0.52, "longest_run": "Our DFT code, HSE06+D3 relaxation (3 atoms, 5×5×5 k-mesh, 5 steps): 47 s on 16 vCPUs (AMD EPYC)"}, {"method": "HSEsol", "program": "our DFT code", "values": {"volume": 18.18, "a": 6.02}, "vCPU_hours": 0.67, "longest_run": "Our DFT code, HSEsol single point (3 atoms, 5×5×5 k-mesh, spin-polarised): 44 s on 16 vCPUs (AMD EPYC)"}, {"method": "PBE0", "program": "our DFT code", "values": {"volume": 18.66, "a": 6.072}, "vCPU_hours": 0.5, "longest_run": "Our DFT code, PBE0 single point with band energies (3 atoms, 7×7×7 k-mesh, bands at 2 k-points): 29 s on 16 vCPUs (Intel Xeon)"}, {"method": "r²SCAN0", "program": "our DFT code", "values": {"volume": 18.44, "a": 6.048}, "vCPU_hours": 0.63, "longest_run": "Our DFT code, r²SCAN0 single point (3 atoms, 5×5×5 k-mesh, spin-polarised): 59 s on 16 vCPUs (Intel Xeon)"}, {"method": "r²SCANh", "program": "our DFT code", "values": {"volume": 18.58, "a": 6.064}, "vCPU_hours": 0.45, "longest_run": "Our DFT code, r²SCANh single point (3 atoms, 5×5×5 k-mesh, spin-polarised): 34 s on 16 vCPUs (AMD EPYC)"}]}, "without_a_value": [{"methods": ["PBE+U in our DFT code"], "why": "Our set-up doesn't run it: PBE+U's Hubbard U and elements' energies were fitted to oxides, and don't hold in an alloy."}, {"methods": ["SCAN in VASP"], "why": "Our set-up doesn't run it."}, {"methods": ["revTPSS in VASP"], "why": "Our set-up doesn't run it."}, {"methods": ["r²SCAN-L in VASP"], "why": "Our set-up doesn't run it."}]}